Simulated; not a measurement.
{"formula": "BaP2S6", "space_group": "C2/c", "property": "band gap under pressure", "method": {"name": "r²SCAN+rVV10, from cells of slightly less and more volume with the shape and atoms relaxed, at 0 K", "program": "dft", "known_error": "In our tests of r²SCAN on nine mostly stiff crystals without moments, the gap's dE/d ln V was on average 1.0 eV from the measured one and its dE/dP 7 meV per GPa, though a soft crystal's error per GPa can be many times that."}, "notes": ["The remaining notes are on the crystal's structure and ground state.", "The gap in r²SCAN+rVV10 is typically 20 to 30% too narrow, by our tests."], "caution": "Some of these results are doubtful; see the notes after them.", "values": {"gap_slope_with_pressure_meV_per_GPa": -14.3, "gap_slope_with_log_volume_eV": 0.37, "least_direct_gap_slope_with_log_volume_eV": null, "hydrostatic_bulk_modulus_GPa": 26.0}, "structure": {"cell": {"a": 12.05, "b": 13.77, "c": 5.678, "beta": 99.83}, "sites": [["Ba", "4e", 0, 0.1369, 0.25], ["P", "8f", 0.2044, 0.4257, 0.1773], ["S", "8f", 0.1262, 0.0804, 0.7825], ["S", "8f", 0.1239, 0.3123, 0.0284], ["S", "8f", 0.1455, 0.4405, 0.506]], "relaxed_in": "r²SCAN+rVV10", "starting_structure": "a calculated one from the Alexandria database"}, "ground_state": {"method": "r²SCAN+rVV10", "program": "dft", "energy_above_hull_meV_per_atom": 82, "band_gap_eV": 2.38, "magnetic_order": "none"}, "notes_on_the_results": {"notes": ["With 2% less and more volume (steps of 0.02 in ln V), and the shape and atoms relaxed, the pressure changes by +0.56 and −0.48 GPa, which is a bulk modulus of 26.0 GPa. Each 1% of volume changes a by 0.38%, b by 0.34% and c by 0.22%, and the angles too.", "The r²SCAN+rVV10 gap changes by −11 meV when squeezed and by +4 meV when stretched, so dE/d ln V is 0.37 eV and dE/dP is −14.3 meV per GPa. The two sides differ, so that slope is rough.", "The least direct gap changes by −13 meV when squeezed and by +4 meV when stretched. Those make no single slope. The squeezed side alone gives a dE/d ln V of 0.67 eV and the stretched side 0.21, and neither counts as a result.", "In this method a strain lowers the structure's energy, so it is mechanically unstable, and these results are for it with its symmetry kept.", "A slope of under 1 eV in the volume is within the method's error, so even its sign is unsure."]}, "run_times": {"this_property": ["r²SCAN+rVV10 relaxation in a fixed cell, 9 runs (18 atoms, 90 k-points): from 17 s (4 steps) to 28 s (6 steps) on 16 vCPUs (AMD EPYC), summing to 3.2 min.", "r²SCAN+rVV10 single point with band energies, 3 runs (18 atoms, 24 k-points, bands at 52 k-points): 9 to 11 s each on 16 vCPUs (AMD EPYC), summing to 29 s.", "Together these used 59 vCPU-minutes."]}}